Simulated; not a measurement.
{"formula": "MnTe2O5", "space_group": "P4_2/nbc", "property": "Bader charges", "method": {"name": "r²SCAN+U (U = 1.7 eV on Mn), with Bader's analysis of the density", "program": "our DFT code", "known_error": "In our tests on over 100 crystals, our DFT code's and VASP's mean charges of an element differed by 0.01 e in the median, and by about 0.3 e at most, in perchlorates, where our DFT code's match a calculation with all the electrons."}, "notes": ["Sites are numbered by element in the order of the structure's list, and are given only where an element's atoms differ by 0.05 e or more.", "A Bader charge is not an oxidation state: in a salt it's usually smaller, and in an alloy it also counts how the atoms share the space.", "Our own script averages the atoms' charges, and gives any maximum of the density on a bond between two like atoms of a non-metal or metalloid to those atoms.", "The values leave out spin–orbit coupling.", "The remaining notes are on the crystal's structure and ground state.", "In our tests on oxides of divalent Mn or Ni, the gap in r²SCAN with a U was mostly too narrow, by up to 1.8 eV.", "r²SCAN+U can choose the wrong magnetic order, or give one to a crystal that really has none."], "values": {"mean_charges_e": {"Mn": 1.58, "Te": 2.38, "O": -1.27}, "charges_of_unlike_sites_e": {"O1": -1.27, "O2": -1.24, "O3": -1.29}, "mean_basin_volumes_Å3": {"Mn": 10.0, "Te": 20.9, "O": 14.2}}, "structure": {"origin_choice": 2, "cell": {"a": 8.814, "c": 12.967}, "sites": [["Mn", "4a", 0.25, 0.25, 0], ["Mn", "4c", 0.25, 0.25, 0.25], ["Te", "16k", 0.0381, 0.5643, 0.117], ["O", "8j", 0.5537, 0.5537, 0.25], ["O", "16k", 0.0248, 0.1242, 0.952], ["O", "16k", 0.1024, 0.17, 0.3655]], "relaxed_in": "r²SCAN+U (U = 1.7 eV on Mn)", "starting_structure": "a measured one from the Crystallography Open Database"}, "ground_state": {"method": "r²SCAN+U", "program": "our DFT code", "energy_above_hull_meV_per_atom": 3, "magnetic_order": "antiferromagnetic"}, "notes_on_the_results": {"notes": ["The basins leave out 2% of the cell, where the density is under 0.001 electrons per bohr³."]}, "run_times": {"this_property": ["Our DFT code, r²SCAN+U single point with Bader charges (64 atoms, 36 k-points, spin-polarised): 2.4 min on 16 vCPUs (AMD EPYC)."]}}